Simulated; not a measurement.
{"formula": "Mn13Si2", "space_group": "P-1", "property": "relaxed structure and formation energy", "method": {"name": "r²SCAN", "program": "dft", "known_error": "On magnetic metals in our tests, it missed measured formation enthalpies by 0.08 eV per atom and volumes by 2% on average. Its competing phases and elements may have used any of our builds. Put on one zero, their energies agreed within 0.13 meV per atom in nine of ten, but about one magnetic run in fifty ended in another state."}, "notes": ["A learned potential took the relaxation's first steps, and DFT finished it. No distortion of lower symmetry was looked for, except any that an order of spins or orbitals brings, so the crystal may be unstable against one.", "The hull is built from a list of measured and predicted phases of these elements, in the same method. Most of those were relaxed by a learned potential and then loosely by DFT, which in a few left the potential's cell as it was.", "In our tests the cohesive energies of 22 transition metals missed by 0.4 eV per atom on average, and a compound carries its elements' errors in proportion.", "The states at the Fermi level are averaged over about 0.1 eV.", "A label such as Mn1 counts that element's sites, in the structure's order.", "The formation energy is relative to antiferromagnetic δ-Mn (lower in r²SCAN than its usual form) and diamond Si.", "Our list of phases has no other structure of this formula, so none was compared.", "r²SCAN can give a metal moments that are too large, or that the real one lacks, and can choose the wrong order.", "r²SCAN's large moments on Mn made several metals' volumes over 5% too large in our tests."], "caution": "Some of these results are doubtful; see the notes after them.", "structure": {"cell": {"a": 4.562, "b": 6.988, "c": 7.214, "alpha": 105.25, "beta": 103.03, "gamma": 109.23}, "sites": [["Mn", "1a", 0, 0, 0], ["Mn", "2i", 0.0193, 0.5325, 0.3354], ["Mn", "2i", 0.2032, 0.4082, 0.0017], ["Mn", "2i", 0.2303, 0.9345, 0.3333], ["Mn", "2i", 0.3675, 0.2626, 0.6678], ["Mn", "2i", 0.4008, 0.8067, -0.0024], ["Mn", "2i", 0.4143, 0.3229, 0.3336], ["Si", "2i", 0.1812, 0.8698, 0.666]], "relaxed_in": "r²SCAN", "before_relaxation": {"source": "a calculated one from the Alexandria database", "space_group": "P-1", "cell": {"a": 4.633, "b": 6.095, "c": 6.798, "alpha": 110.96, "beta": 104.55, "gamma": 101.98}, "sites": [["Mn", "1a", 0, 0, 0], ["Mn", "2i", 0.0526, 0.4554, 0.3209], ["Mn", "2i", 0.2166, 0.4064, 0.0049], ["Mn", "2i", 0.2616, 0.8668, 0.3391], ["Mn", "2i", 0.3287, 0.3215, 0.6571], ["Mn", "2i", 0.4109, 0.8141, 0.0176], ["Mn", "2i", 0.4818, 0.272, 0.3335], ["Si", "2i", 0.1281, 0.9299, 0.6694]]}}, "values": {"formation_energy_eV_per_atom": -0.071, "energy_above_hull_meV_per_atom": 80, "cohesive_energy_eV_per_atom": 3.49, "band_gap_eV": 0.0, "states_at_fermi_level_per_eV_per_atom": 0.64, "unenhanced_sommerfeld_coefficient_mJ_per_K2_per_mol_of_atoms": 1.52, "density_g_per_cm3": 6.5, "volume_Å3_per_atom": 13.12, "magnetic_order": "antiferromagnetic", "kind_of_order_is_decided_in_this_method": false, "net_moment_μB_per_formula_unit": 0.0, "dimensions_of_bonding": 3, "is_polar": false, "nearest_neighbours_Å": {"Mn–Mn": 2.54, "Mn–Si": 2.58}, "neighbours": {"Mn1": "10 Mn at 2.60 to 2.69 Å and 2 Si at 2.75 Å [cuboctahedron]", "Mn2, Mn6 and Mn7": "10 Mn at 2.54 to 2.76 Å and 2 Si at 2.58 to 2.65 Å", "Mn3": "12 Mn at 2.58 to 2.75 Å [cuboctahedron]", "Mn4": "9 Mn at 2.56 to 2.73 Å and 3 Si (1 at 2.58, 1 at 2.60 and 1 at 2.66 Å) [anticuboctahedron]", "Mn5": "2 Si at 2.59 and 2.74 Å and 10 Mn at 2.60 to 2.74 Å [anticuboctahedron]", "Si": "12 Mn at 2.58 to 2.75 Å [anticuboctahedron]"}, "shortest_distances_of_other_pairs_Å": {"Si–Si": 3.78}, "lowest_mixture_of_other_formulas": [{"formula": "Mn3Si", "space_group": "I4/mmm", "share_of_atoms": 0.533, "formation_energy_eV_per_atom": -0.283, "structure_is_from": "our own calculations"}, {"formula": "Mn", "share_of_atoms": 0.467}], "energy_above_that_mixture_meV_per_atom": 80}, "notes_on_the_results": {"notes": ["The crystal's relaxation moved far from the starting structure.", "The magnetic order is undecided, since the lowest states are too close to rank with confidence."]}, "run_times": {"relaxation_and_ground_state": ["The learned potential PET-OMat, first guess at the structure, which DFT may not use (15 atoms): 7 s on 4 vCPUs (Intel Xeon).", "r²SCAN single point (15 atoms, 80 k-points, spin-polarised): 2.9 min on 16 vCPUs (AMD EPYC).", "r²SCAN single point (15 atoms, 324 k-points, spin-polarised, light settings): 5.0 min on one H100 GPU.", "r²SCAN single point (15 atoms, 324 k-points, spin-polarised, light settings): 3.1 min on 32 vCPUs (AMD EPYC).", "r²SCAN relaxation, 2 runs (15 atoms, spin-polarised): 7 s (210 k-points, 10 steps) and 13 s (240 k-points, 19 steps) on one H100 GPU.", "r²SCAN relaxation, 14 runs (spin-polarised): from 28 s (15 atoms, 200 k-points, 2 steps) to 8.1 min (30 atoms, 112 k-points, 15 steps) on 16 vCPUs, summing to 30 min.", "r²SCAN single point, 21 runs (15 atoms, spin-polarised): from 45 s (210 k-points, light settings) to 5.1 min (240 k-points, light settings) on 4 vCPUs, summing to 33 min.", "r²SCAN single point, 51 runs (spin-polarised): from 15 s (15 atoms, 240 k-points, light settings) to 2.0 min (30 atoms, 135 k-points, light settings) on 16 vCPUs, summing to 34 min.", "r²SCAN single point, 15 runs (spin-polarised): from 3 s (15 atoms, 240 k-points, light settings) to 9 s (30 atoms, 240 k-points) on one H100 GPU, summing to 66 s.", "r²SCAN single point, with its SCF unconverged, 2 runs (15 atoms, 324 k-points, spin-polarised, light settings): 4.5 to 5.6 min each on 16 vCPUs (AMD EPYC).", "r²SCAN single point with band energies, 2 runs (30 atoms, 240 k-points, bands at 160 k-points, spin-polarised): 1.8 to 2.2 min each on 16 vCPUs (AMD EPYC).", "Together these used 25 vCPU-hours and 6.5 min of an H100."]}}